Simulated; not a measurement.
{"formula": "HfCo2", "space_group": "Fd-3m", "property": "relaxed structure and ground state", "method": {"name": "PBEsol", "program": "dft", "in_general": "The crystal is relaxed with density functional theory in a plane-wave PAW code, using PBEsol, a GGA functional, with spin. DFT starts from a learned potential's guess (PET-MAD or PET-OMat) where that lies near the starting structure, and from the starting structure too where the guess goes far. A few collinear magnetic orders are tried wherever a moment survives, and the relaxation keeps the starting symmetry unless such an order lowers it. All this is at 0 K, for perfectly ordered crystals, without zero-point energy, spin–orbit coupling, a Hubbard U or long-range dispersion forces."}, "caution": "Some of these results are doubtful; see the notes after them.", "values": {"volume_Å3_per_atom": 12.95, "density_g_per_cm3": 12.67, "formation_energy_eV_per_atom": -0.401, "band_gap_eV": 0.0, "magnetic_order": "ferromagnetic", "net_spin_moment_μB_per_formula_unit": 0.34, "largest_atomic_spin_moment_μB": 0.2}, "structure": {"origin_choice": 2, "cell": {"a": 6.773}, "sites": [["Hf", "8a", 0.125, 0.125, 0.125], ["Co", "16d", 0.5, 0.5, 0.5]], "relaxed_in": "PBEsol", "starting_structure": "a measured one from the Crystallography Open Database", "before_relaxation": {"space_group": "Fd-3m", "origin_choice": 2, "cell": {"a": 6.898}, "sites": [["Hf", "8a", 0.125, 0.125, 0.125], ["Co", "16d", 0.5, 0.5, 0.5]]}}, "measured": ["Measured at an unlisted temperature: a = 6.898 Å (Buschow et al., Journal of the Less-Common Metals 59, 61, 1978; COD 1524140). The relaxed volume is 5.3% smaller."], "notes_on_the_results": {"notes": ["Relaxed HfCo₂: space group Fd-3m, 6 atoms in the primitive cell, 12.95 Å³ per atom, 12.67 g/cm³", "Neighbours: Hf has 12 Co at 2.81 Å and 4 Hf at 2.93 Å. Co has 6 Co at 2.39 Å and 6 Hf at 2.81 Å [icosahedron].", "Formation energy: −0.401 eV per atom, from hcp Hf (space group P6_3/mmc) and ferromagnetic hcp Co (space group P6_3/mmc).", "Magnetism: undecided, since the lowest states are too close to rank with confidence. One has no moments, and the results here are for another, which is ferromagnetic, with a net moment of 0.34 μB per formula unit (μ₀M = 0.101 T). The moments within atomic spheres, whose radii are about 0.4 of each atom's shortest bond and so grow with it, are Co 0.20 μB. DFT often gives a metal weak moments that the real one lacks, so these may not be real.", "This is the lowest state found from seven collinear starts. On the structure relaxed from parallel spins, rougher runs with fewer k-points give the states these energies in meV per Co: parallel (0.3 μB on Co), 0; no moments, +0.9. With the full k-points, and relaxed only where that promised a gain, the best other state lies 0.2 meV per Co higher.", "Band gap (PBEsol): none, so it is a metal. The density of states at the Fermi level, averaged over about 0.1 eV, is 1.37 per eV per atom. Its spin polarisation is 14%, in favour of the majority spin."]}, "run_times": {"this_calculation": ["PBEsol single point, 11 runs: from 4 s (6 atoms, 432 k-points, light settings) to 20 s (12 atoms, 216 k-points, spin-polarised, light settings) on 4 vCPUs (AMD EPYC), summing to 99 s.", "PBEsol relaxation, 2 runs (6 atoms, 8×8×8 k-mesh, spin-polarised, 5 steps): 10 to 11 s each on 4 vCPUs (AMD EPYC).", "PBEsol single point (12 atoms, 256 k-points, spin-polarised, light settings): 53 s on 4 vCPUs (AMD EPYC).", "PBEsol single point with band energies (6 atoms, 11×11×11 k-mesh, bands at 108 k-points, spin-polarised): 15 s on 4 vCPUs (AMD EPYC).", "Together these used 13 vCPU-minutes."]}}